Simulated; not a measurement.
{"formula": "SnGe3Te4", "space_group": "Pmn2_1", "property": "surface energy and band edges", "of": {"face": "(1 1 0)", "termination": "half a plane of Te, with Ge at 0.17 Å beneath it as cut"}, "method": {"name": "r²SCAN+rVV10 on a slab, with HSE06 for the band edges that are marked so", "program": "dft", "known_error": "In our tests on ten faces, ionisation energies were on average 0.4 eV off in HSE06 and 0.8 in r²SCAN, and up to 1.1 and 1.7 too low (MgO), and seven faces' affinities 0.3 and 0.4 eV off on average, and up to 0.9 and 1.2; the surface energy is untested."}, "notes": ["The cut leaves half of one plane on each side, and a face that ends in a whole plane can have very different values.", "The cut breaks 9.6 Ge–Te (2.82 to 3.28 Å) and 2.4 Sn–Te (3.11 Å) bonds per nm², besides 2.4 Ge–Te (3.34 Å) contacts, for the two new faces together.", "The slab is bare and stoichiometric. A learned potential (PET-OMat) chose its cut and starting positions, from which r²SCAN+rVV10 relaxed it, with its middle held. A reconstruction may have been missed.", "The values leave out spin–orbit coupling.", "The remaining notes are on the crystal's structure and ground state.", "Without spin–orbit coupling, a narrow gap in r²SCAN+rVV10 of a compound of Sb, Te, Hg or Tl can be too wide as well as too narrow."], "values": {"surface_energy_J_per_m2": 0.36, "ionisation_energy_eV": 4.53, "electron_affinity_eV": 3.97, "ionisation_energy_hse06_eV": 4.53, "electron_affinity_hse06_eV": 3.79, "gap_at_face_eV": 0.56, "tensile_surface_stress_averaged_over_directions_N_per_m": 0.0, "outer_atoms_move_out_from_slab_middle_A": {"Te": -0.01}}, "structure": {"cell": {"a": 12.126, "b": 6.128, "c": 6.145}, "sites": [["Sn", "2a", 0, 0.2387, 0], ["Ge", "2a", 0, 0.7777, 0.4872], ["Ge", "4b", 0.2495, 0.2838, 0.4846], ["Te", "2a", 0, 0.2435, 0.5167], ["Te", "2a", 0, 0.7458, 0.033], ["Te", "4b", 0.2435, 0.7411, 0.5326]], "relaxed_in": "r²SCAN+rVV10", "starting_structure": "a calculated one from the Alexandria database", "slab": {"atoms": 48, "thickness_A": 16.4, "surface_cell": {"a": 6.15, "b": 13.59, "gamma": 90.0}}}, "ground_state": {"method": "r²SCAN+rVV10", "program": "dft", "energy_above_hull_meV_per_atom": 41, "magnetic_order": "none"}, "notes_on_the_results": {"notes": ["Another cut of this face gives 0.35 J/m², as the mean of its two sides."]}, "run_times": {"this_property": ["The learned potential PET-OMat, first guess at the structure, which DFT may not use (16 atoms): 16 s on 4 vCPUs (AMD EPYC).", "The learned potential PET-OMat, screening and relaxations of candidate slabs, 3 runs (at most 128 atoms): from 44 s (1 face) to 7.9 min (12 faces) on 16 vCPUs, summing to 10 min.", "r²SCAN+rVV10 single point, 16 runs: from 16 s (32 atoms, 6 k-points, cell with vacuum) to 92 s (48 atoms, 15 k-points, cell with vacuum) on 16 vCPUs (AMD EPYC), summing to 12 min.", "r²SCAN+rVV10 single point, 4 runs: from 33 s (16 atoms, 9 k-points, cell with vacuum) to 65 s (32 atoms, 6 k-points, cell with vacuum) on 4 vCPUs (AMD EPYC), summing to 3.5 min.", "r²SCAN+rVV10 relaxation in a fixed cell, 10 runs (cell with vacuum): from 27 s (16 atoms, 16 k-points, 5 steps) to 3.1 min (48 atoms, 8 k-points, 6 steps) on 16 vCPUs, summing to 16 min.", "r²SCAN+rVV10 single point with band energies, 5 runs (cell with vacuum): from 75 s (32 atoms, 25 k-points, bands at 20 k-points) to 3.4 min (48 atoms, 15 k-points, bands at 14 k-points) on 16 vCPUs, summing to 11 min.", "r²SCAN+rVV10 single point with band energies, 2 runs (16 atoms, bands at 1 k-point): 39 s (54 k-points) and 51 s (75 k-points) on 4 vCPUs (AMD EPYC).", "HSE06 single point with band energies (16 atoms, 54 k-points, bands at 9 k-points): 85 s on 32 vCPUs (AMD EPYC).", "HSE06 single point, 5 runs (cell with vacuum): from 4.3 min (16 atoms, 9 k-points) to 1.7 h (32 atoms, 6 k-points) on 16 vCPUs (AMD EPYC), summing to 2.9 h.", "Together these used 60 vCPU-hours.", "These runs were for 5 cuts of its faces together."]}}